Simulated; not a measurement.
{"formula": "NbVO4", "space_group": "C2/c", "property": "altermagnetism and spin splitting", "method": {"name": "r²SCAN+U (U = 1 eV on V)", "program": "dft", "known_error": "Its classing of a given order agreed with a second analysis for all 137 antiferromagnets in our tests, so it is as sure as the calculated order and structure."}, "notes": ["These values belong to the calculated collinear order, which may well not be the real one, and another order would have others.", "The remaining notes are on the crystal's structure and ground state.", "In our tests on oxides, the gap in r²SCAN with a U missed measured ones by 0.5 eV on average, and was about as often too wide as too narrow.", "r²SCAN+U can choose the wrong magnetic order, or give one to a crystal that really has none."], "caution": "The crystal's structure or ground state is in some doubt; see the notes after the results.", "structure": {"cell": {"a": 6.596, "b": 10.305, "c": 4.872, "beta": 132.5}, "sites": [["Nb", "4e", 0, 0.1314, 0.25], ["V", "4e", 0, 0.5975, 0.25], ["O", "8f", 0.199, 0.2905, 0.6786], ["O", "8f", 0.2384, 0.0357, 0.7364]], "relaxed_in": "r²SCAN+U (U = 1 eV on V)", "starting_structure": "a calculated one from the Materials Project"}, "values": {"is_altermagnet": false, "largest_spin_moment_within_a_sphere_μB": 1.49}, "ground_state": {"method": "r²SCAN+U", "program": "dft", "energy_above_hull_meV_per_atom": 78, "magnetic_order": "antiferromagnetic"}, "notes_on_the_results": {"notes": ["In the calculated order, spins are opposed in half of the V–V pairs at 3.16 Å and in none at 3.98 Å. The real crystal's pattern can be another.", "It isn't an altermagnet, since a translation takes one spin's atoms to the other's, which makes the two spins' bands the same at every k-point. None of the orders that were searched is one.", "The remaining notes are on the crystal's structure and ground state.", "The crystal lies 78 meV per atom above another structure of this formula, one from OQMD in space group C2/m."]}}